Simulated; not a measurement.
{"formula": "Sr2CeBiO6", "space_group": "P2_1/c", "property": "electric field gradients and quadrupole couplings", "method": {"name": "r²SCAN", "program": "dft", "known_error": "In our tests on 74 crystals, 83 quadrupole couplings of various elements lay typically 10% from the measured ones, and within 25% four times in five, though small ones can be far off."}, "notes": ["The gradients are for atoms at rest. Vzz is the tensor's principal value of largest size. A coupling is the size of eQVzz/h, for the isotope's tabulated quadrupole moment Q (Stone, IAEA, INDC(NDS)-0833, 2021, and for Bi arXiv:2503.19488). A site's number counts its element's sites in the structure's order. The gradients are calculated with harder PAW data than usual, which can change the gradients at elements other than Bi by about a tenth.", "Spin–orbit coupling is left out, which can move the gradients at and beside Ce and Bi. In our tests it moved some heavy elements' by next to nothing, and Bi's in Bi₂Se₃ by over half.", "The remaining notes are on the crystal's structure and ground state.", "r²SCAN leaves the 4f electron of trivalent Ce at the Fermi level, which can make an insulator a metal. A partly filled 4f shell has several states in r²SCAN, and a calculation can end in one that is up to 0.1 eV per atom above the lowest."], "caution": "Some of these results are doubtful; see the notes after them.", "values": {"sites": {"Sr": {"Vzz_1e21_V_per_m2": -5.51, "asymmetry": 0.32, "isotope": "87Sr", "quadrupole_coupling_size_MHz": 40.6, "highest_NQR_line_MHz": 6.72}, "Ce": {"Vzz_1e21_V_per_m2": null}, "Bi": {"Vzz_1e21_V_per_m2": 4.31, "asymmetry": 0.81, "Vzz_axis": "at 66° to its shortest bond (to O)", "isotope": "209Bi", "quadrupole_coupling_size_MHz": 44.0, "highest_NQR_line_MHz": 6.93}, "O1": {"Vzz_1e21_V_per_m2": 6.38, "asymmetry": 0.06, "isotope": "17O", "quadrupole_coupling_size_MHz": 3.95, "highest_NQR_line_MHz": 1.18}, "O2": {"Vzz_1e21_V_per_m2": 6.14, "asymmetry": 0.29, "isotope": "17O", "quadrupole_coupling_size_MHz": 3.8, "highest_NQR_line_MHz": 1.12}, "O3": {"Vzz_1e21_V_per_m2": 5.97, "asymmetry": 0.32, "isotope": "17O", "quadrupole_coupling_size_MHz": 3.69, "highest_NQR_line_MHz": 1.09}}}, "structure": {"cell": {"a": 5.982, "b": 6.157, "c": 10.423, "beta": 124.86}, "sites": [["Sr", "4e", 0.264, 0.0496, 0.7502], ["Ce", "2a", 0, 0, 0], ["Bi", "2d", 0.5, 0, 0.5], ["O", "4e", 0.1452, 0.0418, 0.2505], ["O", "4e", 0.2573, 0.7031, 0.0562], ["O", "4e", 0.3555, 0.2023, 0.0556]], "relaxed_in": "r²SCAN", "starting_structure": "a calculated one from the Materials Project"}, "ground_state": {"method": "r²SCAN", "program": "dft", "energy_above_hull_meV_per_atom": 50, "magnetic_order": "none"}, "notes_on_the_results": {"notes": ["In 10²¹ V/m², Vzz comes out as +3.47 (asymmetry 0.66) at Ce. That isn't given as a value, since the f shell may be partly filled, and this calculation can't be relied on for which of its orbitals are filled.", "By Löwdin's projections, Bi's p orbital along the axis of Vzz holds 0.54 electrons, and the two across it 0.55 each on average. These counts move charge from anions to cations, so they compare only between sites with like neighbours, and to about 0.03 electron. In our tests an imbalance of under 0.2 electron followed the gradient poorly.", "At Sr, O1, O2 and O3, a coarser mesh of k-points may change the gradient by up to a quarter, or by 0.04 × 10²¹ V/m² where it is small.", "Where the asymmetry is near 1, Vzz's sign and axis say little.", "The remaining notes are on the crystal's structure and ground state.", "Learned potentials relaxed some other structures of this formula and put them higher, and DFT didn't calculate them, so one may still be lower.", "By the formula's charges, its Bi has a partly filled s shell, so in the real crystal those ions may split into two valences and open a gap. In our tests BaBiO₃, SrBiO₃ and BiO₂ were metals with one Bi site, but had gaps in lower forms with two."]}, "run_times": {"this_property": ["r²SCAN single point with electric field gradients, 2 runs (20 atoms, 800 eV cutoff): 89 s (294 k-points) and 2.3 min (640 k-points) on 16 vCPUs (Intel Xeon).", "r²SCAN single point (20 atoms, 294 k-points): 55 s on 16 vCPUs (Intel Xeon).", "Together these used 75 vCPU-minutes."]}}